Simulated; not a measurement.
{"series": "Gases splitting across Ge–Se in amorphous GeSe₂", "what_changes": "the gas", "about": "These values are gathered from the members' own records, and the series may have further members that aren't given here. A pair of members is compared in the methods that have both. The methods disagree on it if two put it in opposite orders, each by more than any stated margin, and it's otherwise too close to tell if one is within that margin. Signs are counted likewise. A percentage is null where the mean size is within the margin. Agreement between methods doesn't show that they're right.", "quantities": [{"quantity": "the lowest top over the free gas, in eV", "methods_and_checks": ["Plane-wave PAW DFT in VASP 6.6.1, at Γ, in periodic amorphous cells with no surface, which a learned potential quenched or annealed and DFT relaxed. The learned potential PET-MAD searched the bonds, and r²SCAN+rVV10 repeated a few. The other methods are single points at its structures. A molecule H–Y splits across a bond M–X, to give M–Y and X–H. It reacts, with no second one to help it, and energies have no zero-point term. A top is a path's highest saddle, and its barrier counts from the lowest minimum found before it, inside the film. A lowest value is among the few bonds that DFT repeated, and a typical one is a mean over about three near the potential's median. Energies over the free gas include the strain of making room in a cell of fixed volume, which a surface would spare, and which can outweigh the bonds' own energies in a dense film or for a large molecule. At a metal, Y usually ends among several cations, of which M is only one and needn't be the nearest, so a film's different bonds can give much the same products. In a silicate X may have no second Si, so that the reaction there cuts no bridge between two Si. These reactions missed our thin check against measurements: the lowest energies of reaction were about 1.1 eV (530%) too low, the measured ones lay between our lowest and typical ones, and one of three orders was wrong. In small molecules all four functionals put such tops about 0.2 eV (15%) under CCSD(T)'s, so their agreement doesn't bound the error. A typical value is also unsure by about 0.2 eV (11 to 27%), from the choice of bonds. In films with a metal, a harder search moved values by up to 0.4 eV (about half their size), and a large molecule's typical ones by far more."], "members": [{"member": "H₂", "note": "The path's stretches weren't all joined by saddles' own descents, so it may have a further hump.", "r²SCAN+rVV10": 0.89, "r²SCAN": 0.98, "rev-vdW-DF2": 0.77, "PBE0-D3(BJ)": 0.81}, {"member": "NH₃", "note": "The path's stretches weren't all joined by saddles' own descents, so it may have a further hump.", "r²SCAN+rVV10": 0.27, "r²SCAN": 0.47, "rev-vdW-DF2": 0.3, "PBE0-D3(BJ)": 0.29}, {"member": "H₂O", "r²SCAN+rVV10": 0.22, "r²SCAN": 0.41, "rev-vdW-DF2": 0.2, "PBE0-D3(BJ)": 0.4}, {"member": "CH₃OH", "note": "Of the 6 bonds studied, the molecule splits at another bond first at 1.", "r²SCAN+rVV10": 0.14, "r²SCAN": 0.49, "rev-vdW-DF2": 0.15, "PBE0-D3(BJ)": 0.21}, {"member": "HF", "r²SCAN+rVV10": 0.35, "r²SCAN": 0.49, "rev-vdW-DF2": 0.33, "PBE0-D3(BJ)": 0.43}, {"member": "H₂S", "note": "M and X stay bonded.", "r²SCAN+rVV10": 0.4, "r²SCAN": 0.7, "rev-vdW-DF2": 0.45, "PBE0-D3(BJ)": 0.34}, {"member": "HCl", "r²SCAN+rVV10": 0.25, "r²SCAN": 0.52, "rev-vdW-DF2": 0.14, "PBE0-D3(BJ)": 0.17}, {"member": "HBr", "r²SCAN+rVV10": 0.16, "r²SCAN": 0.47, "rev-vdW-DF2": 0.01, "PBE0-D3(BJ)": 0.06}], "agreement": {"margin": 0.1, "all methods": {"on_each_member's_sign": {"agree": 7, "disagree": 0, "too_close_to_tell": 1}, "on_each_pair's_order": {"agree": 10, "disagree": 1, "too_close_to_tell": 17}}, "r²SCAN against r²SCAN+rVV10": {"on_each_member's_sign": {"agree": 8, "disagree": 0}, "on_each_pair's_order": {"agree": 12, "disagree": 0, "too_close_to_tell": 16}, "mean_difference": 0.231, "mean_absolute_difference_as_percent_of_the_mean_size": 69.0, "mean_absolute_difference_in_changes_between_members_as_percent_of_their_mean_size": 44.8}, "rev-vdW-DF2 against r²SCAN+rVV10": {"on_each_member's_sign": {"agree": 7, "disagree": 0, "too_close_to_tell": 1}, "on_each_pair's_order": {"agree": 17, "disagree": 0, "too_close_to_tell": 11}, "mean_difference": -0.0412, "mean_absolute_difference_as_percent_of_the_mean_size": 19.0, "mean_absolute_difference_in_changes_between_members_as_percent_of_their_mean_size": 36.6}, "PBE0-D3(BJ) against r²SCAN+rVV10": {"on_each_member's_sign": {"agree": 7, "disagree": 0, "too_close_to_tell": 1}, "on_each_pair's_order": {"agree": 13, "disagree": 0, "too_close_to_tell": 15}, "mean_difference": 0.00375, "mean_absolute_difference_as_percent_of_the_mean_size": 25.0, "mean_absolute_difference_in_changes_between_members_as_percent_of_their_mean_size": 48.0}}}, {"quantity": "the barrier at the bond with the lowest top, in eV", "methods_and_checks": ["Plane-wave PAW DFT in VASP 6.6.1, at Γ, in periodic amorphous cells with no surface, which a learned potential quenched or annealed and DFT relaxed. The learned potential PET-MAD searched the bonds, and r²SCAN+rVV10 repeated a few. The other methods are single points at its structures. A molecule H–Y splits across a bond M–X, to give M–Y and X–H. It reacts, with no second one to help it, and energies have no zero-point term. A top is a path's highest saddle, and its barrier counts from the lowest minimum found before it, inside the film. A lowest value is among the few bonds that DFT repeated, and a typical one is a mean over about three near the potential's median. Energies over the free gas include the strain of making room in a cell of fixed volume, which a surface would spare, and which can outweigh the bonds' own energies in a dense film or for a large molecule. At a metal, Y usually ends among several cations, of which M is only one and needn't be the nearest, so a film's different bonds can give much the same products. In a silicate X may have no second Si, so that the reaction there cuts no bridge between two Si. These reactions missed our thin check against measurements: the lowest energies of reaction were about 1.1 eV (530%) too low, the measured ones lay between our lowest and typical ones, and one of three orders was wrong. In small molecules all four functionals put such tops about 0.2 eV (15%) under CCSD(T)'s, so their agreement doesn't bound the error. A typical value is also unsure by about 0.2 eV (11 to 27%), from the choice of bonds. In films with a metal, a harder search moved values by up to 0.4 eV (about half their size), and a large molecule's typical ones by far more."], "members": [{"member": "H₂", "note": "A rearrangement of the film's own is taken out of it. The path's stretches weren't all joined by saddles' own descents, so it may have a further hump. ", "r²SCAN+rVV10": 0.68, "r²SCAN": 0.69, "rev-vdW-DF2": 0.56, "PBE0-D3(BJ)": 0.7}, {"member": "NH₃", "note": "The path's stretches weren't all joined by saddles' own descents, so it may have a further hump.", "r²SCAN+rVV10": 0.8, "r²SCAN": 0.78, "rev-vdW-DF2": 0.82, "PBE0-D3(BJ)": 0.77}, {"member": "H₂O", "r²SCAN+rVV10": 0.68, "r²SCAN": 0.67, "rev-vdW-DF2": 0.56, "PBE0-D3(BJ)": 0.8}, {"member": "CH₃OH", "note": "Of the 6 bonds studied, the molecule splits at another bond first at 1.", "r²SCAN+rVV10": 0.75, "r²SCAN": 0.77, "rev-vdW-DF2": 0.72, "PBE0-D3(BJ)": 0.8}, {"member": "HF", "r²SCAN+rVV10": 0.5, "r²SCAN": 0.5, "rev-vdW-DF2": 0.41, "PBE0-D3(BJ)": 0.5}, {"member": "H₂S", "note": "M and X stay bonded.", "r²SCAN+rVV10": 0.52, "r²SCAN": 0.5, "rev-vdW-DF2": 0.57, "PBE0-D3(BJ)": 0.64}, {"member": "HCl", "r²SCAN+rVV10": 0.67, "r²SCAN": 0.7, "rev-vdW-DF2": 0.57, "PBE0-D3(BJ)": 0.61}, {"member": "HBr", "r²SCAN+rVV10": 0.59, "r²SCAN": 0.62, "rev-vdW-DF2": 0.5, "PBE0-D3(BJ)": 0.57}], "agreement": {"margin": 0.1, "all methods": {"on_each_member's_sign": {"agree": 8, "disagree": 0}, "on_each_pair's_order": {"agree": 9, "disagree": 0, "too_close_to_tell": 19}}, "r²SCAN against r²SCAN+rVV10": {"on_each_member's_sign": {"agree": 8, "disagree": 0}, "on_each_pair's_order": {"agree": 13, "disagree": 0, "too_close_to_tell": 15}, "mean_difference": 0.005, "mean_absolute_difference_as_percent_of_the_mean_size": 2.7, "mean_absolute_difference_in_changes_between_members_as_percent_of_their_mean_size": 19.8}, "rev-vdW-DF2 against r²SCAN+rVV10": {"on_each_member's_sign": {"agree": 8, "disagree": 0}, "on_each_pair's_order": {"agree": 12, "disagree": 0, "too_close_to_tell": 16}, "mean_difference": -0.06, "mean_absolute_difference_as_percent_of_the_mean_size": 11.9, "mean_absolute_difference_in_changes_between_members_as_percent_of_their_mean_size": 59.5}, "PBE0-D3(BJ) against r²SCAN+rVV10": {"on_each_member's_sign": {"agree": 8, "disagree": 0}, "on_each_pair's_order": {"agree": 11, "disagree": 0, "too_close_to_tell": 17}, "mean_difference": 0.025, "mean_absolute_difference_as_percent_of_the_mean_size": 8.1, "mean_absolute_difference_in_changes_between_members_as_percent_of_their_mean_size": 63.5}}}, {"quantity": "the lowest energy of reaction, in eV", "methods_and_checks": ["Plane-wave PAW DFT in VASP 6.6.1, at Γ, in periodic amorphous cells with no surface, which a learned potential quenched or annealed and DFT relaxed. The learned potential PET-MAD searched the bonds, and r²SCAN+rVV10 repeated a few. The other methods are single points at its structures. A molecule H–Y splits across a bond M–X, to give M–Y and X–H. It reacts, with no second one to help it, and energies have no zero-point term. A top is a path's highest saddle, and its barrier counts from the lowest minimum found before it, inside the film. A lowest value is among the few bonds that DFT repeated, and a typical one is a mean over about three near the potential's median. Energies over the free gas include the strain of making room in a cell of fixed volume, which a surface would spare, and which can outweigh the bonds' own energies in a dense film or for a large molecule. At a metal, Y usually ends among several cations, of which M is only one and needn't be the nearest, so a film's different bonds can give much the same products. In a silicate X may have no second Si, so that the reaction there cuts no bridge between two Si. These reactions missed our thin check against measurements: the lowest energies of reaction were about 1.1 eV (530%) too low, the measured ones lay between our lowest and typical ones, and one of three orders was wrong. In small molecules all four functionals put such tops about 0.2 eV (15%) under CCSD(T)'s, so their agreement doesn't bound the error. A typical value is also unsure by about 0.2 eV (11 to 27%), from the choice of bonds. In films with a metal, a harder search moved values by up to 0.4 eV (about half their size), and a large molecule's typical ones by far more."], "members": [{"member": "H₂", "r²SCAN+rVV10": 0.03, "r²SCAN": 0.1, "rev-vdW-DF2": 0.1, "PBE0-D3(BJ)": -0.03}, {"member": "NH₃", "r²SCAN+rVV10": 0.0, "r²SCAN": 0.22, "rev-vdW-DF2": 0.11, "PBE0-D3(BJ)": 0.0}, {"member": "H₂O", "r²SCAN+rVV10": -0.27, "r²SCAN": -0.1, "rev-vdW-DF2": -0.16, "PBE0-D3(BJ)": -0.2}, {"member": "CH₃OH", "r²SCAN+rVV10": -0.17, "r²SCAN": 0.17, "rev-vdW-DF2": -0.07, "PBE0-D3(BJ)": -0.14}, {"member": "HF", "r²SCAN+rVV10": -0.3, "r²SCAN": -0.19, "rev-vdW-DF2": -0.22, "PBE0-D3(BJ)": -0.1}, {"member": "H₂S", "r²SCAN+rVV10": -0.19, "r²SCAN": 0.11, "rev-vdW-DF2": -0.13, "PBE0-D3(BJ)": -0.27}, {"member": "HCl", "r²SCAN+rVV10": -0.33, "r²SCAN": -0.09, "rev-vdW-DF2": -0.36, "PBE0-D3(BJ)": -0.29}, {"member": "HBr", "r²SCAN+rVV10": -0.22, "r²SCAN": 0.08, "rev-vdW-DF2": -0.2, "PBE0-D3(BJ)": -0.29}], "agreement": {"margin": 0.1, "all methods": {"on_each_member's_sign": {"agree": 0, "disagree": 2, "too_close_to_tell": 6}, "on_each_pair's_order": {"agree": 7, "disagree": 2, "too_close_to_tell": 19}}, "r²SCAN against r²SCAN+rVV10": {"on_each_member's_sign": {"agree": 1, "disagree": 2, "too_close_to_tell": 5}, "on_each_pair's_order": {"agree": 13, "disagree": 0, "too_close_to_tell": 15}, "mean_difference": 0.219, "mean_absolute_difference_as_percent_of_the_mean_size": 115.9, "mean_absolute_difference_in_changes_between_members_as_percent_of_their_mean_size": 74.7}, "rev-vdW-DF2 against r²SCAN+rVV10": {"on_each_member's_sign": {"agree": 5, "disagree": 0, "too_close_to_tell": 3}, "on_each_pair's_order": {"agree": 16, "disagree": 0, "too_close_to_tell": 12}, "mean_difference": 0.065, "mean_absolute_difference_as_percent_of_the_mean_size": 38.4, "mean_absolute_difference_in_changes_between_members_as_percent_of_their_mean_size": 35.9}, "PBE0-D3(BJ) against r²SCAN+rVV10": {"on_each_member's_sign": {"agree": 5, "disagree": 0, "too_close_to_tell": 3}, "on_each_pair's_order": {"agree": 11, "disagree": 1, "too_close_to_tell": 16}, "mean_difference": 0.0163, "mean_absolute_difference_as_percent_of_the_mean_size": 36.4, "mean_absolute_difference_in_changes_between_members_as_percent_of_their_mean_size": 68.7}}}, {"quantity": "a typical top over the free gas, in eV", "methods_and_checks": ["Plane-wave PAW DFT in VASP 6.6.1, at Γ, in periodic amorphous cells with no surface, which a learned potential quenched or annealed and DFT relaxed. The learned potential PET-MAD searched the bonds, and r²SCAN+rVV10 repeated a few. The other methods are single points at its structures. A molecule H–Y splits across a bond M–X, to give M–Y and X–H. It reacts, with no second one to help it, and energies have no zero-point term. A top is a path's highest saddle, and its barrier counts from the lowest minimum found before it, inside the film. A lowest value is among the few bonds that DFT repeated, and a typical one is a mean over about three near the potential's median. Energies over the free gas include the strain of making room in a cell of fixed volume, which a surface would spare, and which can outweigh the bonds' own energies in a dense film or for a large molecule. At a metal, Y usually ends among several cations, of which M is only one and needn't be the nearest, so a film's different bonds can give much the same products. In a silicate X may have no second Si, so that the reaction there cuts no bridge between two Si. These reactions missed our thin check against measurements: the lowest energies of reaction were about 1.1 eV (530%) too low, the measured ones lay between our lowest and typical ones, and one of three orders was wrong. In small molecules all four functionals put such tops about 0.2 eV (15%) under CCSD(T)'s, so their agreement doesn't bound the error. A typical value is also unsure by about 0.2 eV (11 to 27%), from the choice of bonds. In films with a metal, a harder search moved values by up to 0.4 eV (about half their size), and a large molecule's typical ones by far more."], "members": [{"member": "H₂", "note": "It's over 3 bonds.", "r²SCAN+rVV10": 1.77, "r²SCAN": 1.88, "rev-vdW-DF2": 1.58, "PBE0-D3(BJ)": 1.8}, {"member": "NH₃", "note": "It's over 3 bonds. A doubt at one of them: The path's stretches weren't all joined by saddles' own descents, so it may have a further hump. The path's own end is only 0.02 eV under its top, so the way on to the products' lowest form may pass higher. A doubt at one of them: The path's own end is only 0.09 eV under its top, so the way on to the products' lowest form may pass higher.", "r²SCAN+rVV10": 1.2, "r²SCAN": 1.43, "rev-vdW-DF2": 1.15, "PBE0-D3(BJ)": 1.22}, {"member": "H₂O", "note": "It's over 3 bonds. A doubt at one of them: The path's stretches weren't all joined by saddles' own descents, so it may have a further hump.", "r²SCAN+rVV10": 0.94, "r²SCAN": 1.14, "rev-vdW-DF2": 0.92, "PBE0-D3(BJ)": 1.05}, {"member": "CH₃OH", "note": "It's over 3 bonds.", "r²SCAN+rVV10": 1.15, "r²SCAN": 1.53, "rev-vdW-DF2": 1.1, "PBE0-D3(BJ)": 1.24}, {"member": "HF", "note": "It's over 3 bonds. A doubt at one of them: With the gas taken from the path's start, the film relaxes to a form 0.29 eV over its first, so energies over the bare film may be too high by as much, and the barrier off by as much. The path's stretches weren't all joined by saddles' own descents, so it may have a further hump.", "r²SCAN+rVV10": 0.94, "r²SCAN": 1.09, "rev-vdW-DF2": 0.92, "PBE0-D3(BJ)": 1.17}, {"member": "H₂S", "note": "It's over 3 bonds. A doubt at one of them: With the gas taken from the path's start, the film relaxes to a form 0.53 eV over its first, so energies over the bare film may be too high by as much, and the barrier off by as much.", "r²SCAN+rVV10": 1.19, "r²SCAN": 1.53, "rev-vdW-DF2": 1.03, "PBE0-D3(BJ)": 1.14}, {"member": "HCl", "note": "It's over 3 bonds.", "r²SCAN+rVV10": 1.01, "r²SCAN": 1.28, "rev-vdW-DF2": 0.82, "PBE0-D3(BJ)": 1.11}, {"member": "HBr", "note": "It's over 3 bonds. M and X stay bonded at 1 of them. A doubt at one of them: The path's stretches weren't all joined by saddles' own descents, so it may have a further hump.", "r²SCAN+rVV10": 0.99, "r²SCAN": 1.3, "rev-vdW-DF2": 0.81, "PBE0-D3(BJ)": 0.94}], "agreement": {"margin": 0.1, "all methods": {"on_each_member's_sign": {"agree": 8, "disagree": 0}, "on_each_pair's_order": {"agree": 14, "disagree": 2, "too_close_to_tell": 12}}, "r²SCAN against r²SCAN+rVV10": {"on_each_member's_sign": {"agree": 8, "disagree": 0}, "on_each_pair's_order": {"agree": 19, "disagree": 0, "too_close_to_tell": 9}, "mean_difference": 0.249, "mean_absolute_difference_as_percent_of_the_mean_size": 21.7, "mean_absolute_difference_in_changes_between_members_as_percent_of_their_mean_size": 40.9}, "rev-vdW-DF2 against r²SCAN+rVV10": {"on_each_member's_sign": {"agree": 8, "disagree": 0}, "on_each_pair's_order": {"agree": 19, "disagree": 0, "too_close_to_tell": 9}, "mean_difference": -0.107, "mean_absolute_difference_as_percent_of_the_mean_size": 9.4, "mean_absolute_difference_in_changes_between_members_as_percent_of_their_mean_size": 32.4}, "PBE0-D3(BJ) against r²SCAN+rVV10": {"on_each_member's_sign": {"agree": 8, "disagree": 0}, "on_each_pair's_order": {"agree": 14, "disagree": 0, "too_close_to_tell": 14}, "mean_difference": 0.06, "mean_absolute_difference_as_percent_of_the_mean_size": 7.4, "mean_absolute_difference_in_changes_between_members_as_percent_of_their_mean_size": 39.0}}}, {"quantity": "a typical barrier, in eV", "methods_and_checks": ["Plane-wave PAW DFT in VASP 6.6.1, at Γ, in periodic amorphous cells with no surface, which a learned potential quenched or annealed and DFT relaxed. The learned potential PET-MAD searched the bonds, and r²SCAN+rVV10 repeated a few. The other methods are single points at its structures. A molecule H–Y splits across a bond M–X, to give M–Y and X–H. It reacts, with no second one to help it, and energies have no zero-point term. A top is a path's highest saddle, and its barrier counts from the lowest minimum found before it, inside the film. A lowest value is among the few bonds that DFT repeated, and a typical one is a mean over about three near the potential's median. Energies over the free gas include the strain of making room in a cell of fixed volume, which a surface would spare, and which can outweigh the bonds' own energies in a dense film or for a large molecule. At a metal, Y usually ends among several cations, of which M is only one and needn't be the nearest, so a film's different bonds can give much the same products. In a silicate X may have no second Si, so that the reaction there cuts no bridge between two Si. These reactions missed our thin check against measurements: the lowest energies of reaction were about 1.1 eV (530%) too low, the measured ones lay between our lowest and typical ones, and one of three orders was wrong. In small molecules all four functionals put such tops about 0.2 eV (15%) under CCSD(T)'s, so their agreement doesn't bound the error. A typical value is also unsure by about 0.2 eV (11 to 27%), from the choice of bonds. In films with a metal, a harder search moved values by up to 0.4 eV (about half their size), and a large molecule's typical ones by far more."], "members": [{"member": "H₂", "note": "It's over 3 bonds.", "r²SCAN+rVV10": 1.76, "r²SCAN": 1.79, "rev-vdW-DF2": 1.59, "PBE0-D3(BJ)": 1.85}, {"member": "NH₃", "note": "It's over 3 bonds. A doubt at one of them: The path's stretches weren't all joined by saddles' own descents, so it may have a further hump. The path's own end is only 0.02 eV under its top, so the way on to the products' lowest form may pass higher. A doubt at one of them: The path's own end is only 0.09 eV under its top, so the way on to the products' lowest form may pass higher.", "r²SCAN+rVV10": 1.55, "r²SCAN": 1.57, "rev-vdW-DF2": 1.47, "PBE0-D3(BJ)": 1.58}, {"member": "H₂O", "note": "It's over 3 bonds. A doubt at one of them: The path's stretches weren't all joined by saddles' own descents, so it may have a further hump.", "r²SCAN+rVV10": 1.35, "r²SCAN": 1.39, "rev-vdW-DF2": 1.3, "PBE0-D3(BJ)": 1.43}, {"member": "CH₃OH", "note": "It's over 3 bonds. A rearrangement of the film's own is taken out of it. ", "r²SCAN+rVV10": 1.49, "r²SCAN": 1.51, "rev-vdW-DF2": 1.39, "PBE0-D3(BJ)": 1.59}, {"member": "HF", "note": "It's over 3 bonds. A doubt at one of them: With the gas taken from the path's start, the film relaxes to a form 0.29 eV over its first, so energies over the bare film may be too high by as much, and the barrier off by as much. The path's stretches weren't all joined by saddles' own descents, so it may have a further hump.", "r²SCAN+rVV10": 1.32, "r²SCAN": 1.33, "rev-vdW-DF2": 1.24, "PBE0-D3(BJ)": 1.45}, {"member": "H₂S", "note": "It's over 3 bonds. A doubt at one of them: With the gas taken from the path's start, the film relaxes to a form 0.53 eV over its first, so energies over the bare film may be too high by as much, and the barrier off by as much.", "r²SCAN+rVV10": 0.67, "r²SCAN": 0.68, "rev-vdW-DF2": 0.61, "PBE0-D3(BJ)": 0.79}, {"member": "HCl", "note": "It's over 3 bonds.", "r²SCAN+rVV10": 0.93, "r²SCAN": 0.94, "rev-vdW-DF2": 0.76, "PBE0-D3(BJ)": 1.08}, {"member": "HBr", "note": "It's over 3 bonds. M and X stay bonded at 1 of them. A doubt at one of them: The path's stretches weren't all joined by saddles' own descents, so it may have a further hump.", "r²SCAN+rVV10": 0.93, "r²SCAN": 0.94, "rev-vdW-DF2": 0.82, "PBE0-D3(BJ)": 0.98}], "agreement": {"margin": 0.1, "all methods": {"on_each_member's_sign": {"agree": 8, "disagree": 0}, "on_each_pair's_order": {"agree": 24, "disagree": 0, "too_close_to_tell": 4}}, "r²SCAN against r²SCAN+rVV10": {"on_each_member's_sign": {"agree": 8, "disagree": 0}, "on_each_pair's_order": {"agree": 25, "disagree": 0, "too_close_to_tell": 3}, "mean_difference": 0.0187, "mean_absolute_difference_as_percent_of_the_mean_size": 1.5, "mean_absolute_difference_in_changes_between_members_as_percent_of_their_mean_size": 2.8}, "rev-vdW-DF2 against r²SCAN+rVV10": {"on_each_member's_sign": {"agree": 8, "disagree": 0}, "on_each_pair's_order": {"agree": 24, "disagree": 0, "too_close_to_tell": 4}, "mean_difference": -0.103, "mean_absolute_difference_as_percent_of_the_mean_size": 8.2, "mean_absolute_difference_in_changes_between_members_as_percent_of_their_mean_size": 12.1}, "PBE0-D3(BJ) against r²SCAN+rVV10": {"on_each_member's_sign": {"agree": 8, "disagree": 0}, "on_each_pair's_order": {"agree": 25, "disagree": 0, "too_close_to_tell": 3}, "mean_difference": 0.0937, "mean_absolute_difference_as_percent_of_the_mean_size": 7.5, "mean_absolute_difference_in_changes_between_members_as_percent_of_their_mean_size": 11.0}}}, {"quantity": "a typical energy of reaction, in eV", "methods_and_checks": ["Plane-wave PAW DFT in VASP 6.6.1, at Γ, in periodic amorphous cells with no surface, which a learned potential quenched or annealed and DFT relaxed. The learned potential PET-MAD searched the bonds, and r²SCAN+rVV10 repeated a few. The other methods are single points at its structures. A molecule H–Y splits across a bond M–X, to give M–Y and X–H. It reacts, with no second one to help it, and energies have no zero-point term. A top is a path's highest saddle, and its barrier counts from the lowest minimum found before it, inside the film. A lowest value is among the few bonds that DFT repeated, and a typical one is a mean over about three near the potential's median. Energies over the free gas include the strain of making room in a cell of fixed volume, which a surface would spare, and which can outweigh the bonds' own energies in a dense film or for a large molecule. At a metal, Y usually ends among several cations, of which M is only one and needn't be the nearest, so a film's different bonds can give much the same products. In a silicate X may have no second Si, so that the reaction there cuts no bridge between two Si. These reactions missed our thin check against measurements: the lowest energies of reaction were about 1.1 eV (530%) too low, the measured ones lay between our lowest and typical ones, and one of three orders was wrong. In small molecules all four functionals put such tops about 0.2 eV (15%) under CCSD(T)'s, so their agreement doesn't bound the error. A typical value is also unsure by about 0.2 eV (11 to 27%), from the choice of bonds. In films with a metal, a harder search moved values by up to 0.4 eV (about half their size), and a large molecule's typical ones by far more."], "members": [{"member": "H₂", "note": "It's over 3 bonds. A rearrangement of the film's own is taken out of it.", "r²SCAN+rVV10": 0.72, "r²SCAN": 0.82, "rev-vdW-DF2": 0.75, "PBE0-D3(BJ)": 0.59}, {"member": "NH₃", "note": "It's over 3 bonds.", "r²SCAN+rVV10": 0.82, "r²SCAN": 1.06, "rev-vdW-DF2": 0.82, "PBE0-D3(BJ)": 0.81}, {"member": "H₂O", "note": "It's over 3 bonds.", "r²SCAN+rVV10": 0.38, "r²SCAN": 0.57, "rev-vdW-DF2": 0.41, "PBE0-D3(BJ)": 0.5}, {"member": "CH₃OH", "note": "It's over 3 bonds.", "r²SCAN+rVV10": 0.68, "r²SCAN": 1.06, "rev-vdW-DF2": 0.67, "PBE0-D3(BJ)": 0.73}, {"member": "HF", "note": "It's over 3 bonds. A doubt at one of them: With the gas taken from the path's start, the film relaxes to a form 0.29 eV over its first, so energies over the bare film may be too high by as much, and the barrier off by as much.", "r²SCAN+rVV10": 0.27, "r²SCAN": 0.41, "rev-vdW-DF2": 0.32, "PBE0-D3(BJ)": 0.41}, {"member": "H₂S", "note": "It's over 3 bonds. A doubt at one of them: With the gas taken from the path's start, the film relaxes to a form 0.53 eV over its first, so energies over the bare film may be too high by as much, and the barrier off by as much.", "r²SCAN+rVV10": 0.49, "r²SCAN": 0.82, "rev-vdW-DF2": 0.43, "PBE0-D3(BJ)": 0.36}, {"member": "HCl", "note": "It's over 3 bonds.", "r²SCAN+rVV10": 0.35, "r²SCAN": 0.62, "rev-vdW-DF2": 0.3, "PBE0-D3(BJ)": 0.29}, {"member": "HBr", "note": "It's over 3 bonds. M and X stay bonded at 1 of them.", "r²SCAN+rVV10": 0.36, "r²SCAN": 0.68, "rev-vdW-DF2": 0.22, "PBE0-D3(BJ)": 0.25}], "agreement": {"margin": 0.1, "all methods": {"on_each_member's_sign": {"agree": 8, "disagree": 0}, "on_each_pair's_order": {"agree": 14, "disagree": 4, "too_close_to_tell": 10}}, "r²SCAN against r²SCAN+rVV10": {"on_each_member's_sign": {"agree": 8, "disagree": 0}, "on_each_pair's_order": {"agree": 19, "disagree": 0, "too_close_to_tell": 9}, "mean_difference": 0.246, "mean_absolute_difference_as_percent_of_the_mean_size": 48.4, "mean_absolute_difference_in_changes_between_members_as_percent_of_their_mean_size": 49.2}, "rev-vdW-DF2 against r²SCAN+rVV10": {"on_each_member's_sign": {"agree": 8, "disagree": 0}, "on_each_pair's_order": {"agree": 19, "disagree": 0, "too_close_to_tell": 9}, "mean_difference": -0.0187, "mean_absolute_difference_as_percent_of_the_mean_size": 9.1, "mean_absolute_difference_in_changes_between_members_as_percent_of_their_mean_size": 30.0}, "PBE0-D3(BJ) against r²SCAN+rVV10": {"on_each_member's_sign": {"agree": 8, "disagree": 0}, "on_each_pair's_order": {"agree": 15, "disagree": 1, "too_close_to_tell": 12}, "mean_difference": -0.0163, "mean_absolute_difference_as_percent_of_the_mean_size": 18.4, "mean_absolute_difference_in_changes_between_members_as_percent_of_their_mean_size": 54.2}}}]}